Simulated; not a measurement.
{"formula": "Rb3Bi(PO4)2", "space_group": "P-3m1", "property": "orbital make-up of the electronic states", "method": {"name": "r²SCAN, with Löwdin's projections of the states", "program": "our DFT code", "known_error": "In our tests on 61 crystals, our DFT code and VASP agreed within 0.05 eV on a centre and 1 point on a share nine times in ten, but another choice of orbitals often changes a share by 10 to 60% of itself, and typically moves a centre by 0.1 eV, or by 0.3 for an early metal's d and 0.7 for a metal's p."}, "notes": ["Our DFT code projects the states on free atoms' orbitals, made orthogonal by Löwdin's method, and our own script averages over energy, so counts and shares are approximate.", "A shell's centre is the mean energy of the middle 80% of its filled states, over all its element's atoms, and its marks are the means around their 10% and 90% points. Its count includes its share of the bonds, so a formally empty shell has one too.", "What a shell has below the lowest energy that is counted, as in the 2s bands of N, O and F, is left out, so its count can be short.", "Energies are from the valence-band top, and states are counted down to −12 eV, or −17 for Rb 4p and Bi 6s. A shell may have gaps between its marks, so its centre is a mean and needn't be a level. Weight in a distant band can pull a mark far out, and the centre too.", "The shares of the highest filled and the lowest empty state are means over any states that are degenerate with them. Those within 0.3 eV can differ, since a flatter band nearby can outweigh that state.", "The rest of the states lies in shells that aren't named, such as most elements' outer s, or in no orbital, as between the atoms. Most metals' empty p shells aren't projected on, so their neighbours' counts and shares take in part of that weight.", "These states are calculated without spin–orbit coupling, which would split Bi 6p and Rb 4p.", "The remaining notes are on the crystal's structure and ground state.", "With spin–orbit coupling a gap in r²SCAN is usually too narrow, so it needn't be nearer the real one than the gap without."], "values": {"filled_shells": {"Rb 4p": {"electrons_per_atom": 6.0, "centre_eV": -9.2, "lower_mark_eV": -9.6, "upper_mark_eV": -8.8}, "Bi 6s": {"electrons_per_atom": 1.8, "centre_eV": -7.79, "lower_mark_eV": -10.9, "upper_mark_eV": -1.1}, "Bi 6p": {"electrons_per_atom": 1.2, "centre_eV": -5.39, "lower_mark_eV": -8.0, "upper_mark_eV": -1.8}, "P 3p": {"electrons_per_atom": 1.1, "centre_eV": -4.69, "lower_mark_eV": -6.9, "upper_mark_eV": -2.4}, "O 2p": {"electrons_per_atom": 5.1, "centre_eV": -2.53, "lower_mark_eV": -6.3, "upper_mark_eV": -0.4}}, "shares_within_0.3_eV_of_the_valence_band_top_percent": {"O 2p": 94, "Bi 6s": 3, "the rest": 2}, "shares_within_0.3_eV_of_the_conduction_band_bottom_percent": {"Bi 6p": 60, "O 2p": 3, "P 3p": 3, "the rest": 34}, "shares_of_the_highest_filled_state_percent": {"O 2p": 90, "Bi 6s": 8, "the rest": 2}, "shares_of_the_lowest_empty_state_percent": {"Bi 6p": 58, "P 3p": 3, "O 2p": 1, "the rest": 39}}, "structure": {"cell": {"a": 5.776, "c": 8.163}, "sites": [["Rb", "1a", 0, 0, 0], ["Rb", "2d", "1/3", "2/3", 0.2529], ["Bi", "1b", 0, 0, 0.5], ["P", "2d", "1/3", "2/3", 0.737], ["O", "2d", "1/3", "2/3", 0.922], ["O", "6i", 0.187, 0.813, 0.6716]], "relaxed_in": "r²SCAN", "starting_structure": "a calculated one from the Alexandria database"}, "ground_state": {"method": "r²SCAN", "program": "our DFT code", "energy_above_hull_meV_per_atom": 10, "magnetic_order": "none"}, "notes_on_the_results": {"notes": ["The highest energy at which Rb 4p holds most of the states is −8.90 eV, and the next band begins 0.65 eV above that.", "The remaining notes are on the crystal's structure and ground state.", "Without spin–orbit coupling, a wide gap in r²SCAN of an oxide of Bi is typically within about 10% of the measured edge of absorption."]}, "run_times": {"this_property": ["Our DFT code, r²SCAN single point with density of states (14 atoms, 75 k-points, 847-point k-mesh for the density of states): 8 s on 16 vCPUs (AMD EPYC)."]}}